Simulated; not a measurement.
{"formula": "KTlGa2I4", "space_group": "P2/m", "property": "orbital make-up of the electronic states", "method": {"name": "r²SCAN+rVV10, with Löwdin's projections of the states", "program": "our DFT code", "known_error": "In our tests on 61 crystals, our DFT code and VASP agreed within 0.05 eV on a centre and 1 point on a share nine times in ten, but another choice of orbitals often changes a share by 10 to 60% of itself, and typically moves a centre by 0.1 eV, or by 0.3 for an early metal's d and 0.7 for a metal's p."}, "notes": ["Our DFT code projects the states on free atoms' orbitals, made orthogonal by Löwdin's method, and our own script averages over energy, so counts and shares are approximate.", "A shell's centre is the mean energy of the middle 80% of its filled states, over all its element's atoms, and its marks are the means around their 10% and 90% points. Its count includes its share of the bonds, so a formally empty shell has one too.", "Energies are from the valence-band top, and states are counted down to −17 eV. A shell may have gaps between its marks, so its centre is a mean and needn't be a level. Weight in a distant band can pull a mark far out, and the centre too.", "The shares of the highest filled and the lowest empty state are means over any states that are degenerate with them. Those within 0.3 eV can differ, since a flatter band nearby can outweigh that state.", "The rest of the states lies in shells that aren't named, such as most elements' outer s, or in no orbital, as between the atoms. Most metals' empty p shells aren't projected on, so their neighbours' counts and shares take in part of that weight.", "These states are calculated without spin–orbit coupling, which would split I 5p and Tl 6p.", "The remaining notes are on the crystal's structure and ground state.", "Without spin–orbit coupling, the gap in r²SCAN+rVV10 of a halide of Tl or Pb is typically about 10% too narrow.", "With spin–orbit coupling a gap in r²SCAN+rVV10 is usually too narrow, so it needn't be nearer the real one than the gap without."], "structure": {"cell": {"a": 8.247, "b": 4.755, "c": 8.322, "beta": 109.23}, "sites": [["K", "1a", 0, 0, 0], ["Tl", "1e", 0.5, 0.5, 0], ["Ga", "1f", 0, 0.5, 0.5], ["Ga", "1g", 0.5, 0, 0.5], ["I", "2m", 0.2423, 0, 0.7312], ["I", "2n", 0.2547, 0.5, 0.2681]], "relaxed_in": "r²SCAN+rVV10", "starting_structure": "a calculated one from the Alexandria database"}, "values": {"filled_shells": {"K 3p": {"electrons_per_atom": 6.0, "centre_eV": -13.77, "lower_mark_eV": -13.8, "upper_mark_eV": -13.6}, "Tl 6s": {"electrons_per_atom": 2.0, "centre_eV": -4.66, "lower_mark_eV": -5.6, "upper_mark_eV": -1.1}, "Tl 6p": {"electrons_per_atom": 1.0, "centre_eV": null, "lower_mark_eV": null, "upper_mark_eV": -1.1}, "Ga 4s": {"electrons_per_atom": 2.0, "centre_eV": -3.68, "lower_mark_eV": -5.3, "upper_mark_eV": -0.6}, "Ga 4p": {"electrons_per_atom": 1.0, "centre_eV": null, "lower_mark_eV": null, "upper_mark_eV": -1.9}, "I 5p": {"electrons_per_atom": 5.3, "centre_eV": -2.2, "lower_mark_eV": -4.0, "upper_mark_eV": -1.0}}, "shares_within_0.3_eV_of_the_valence_band_top_percent": {"I 5p": 57, "Ga 4s": 25, "Tl 6s": 12, "Tl 6p": 3, "Ga 4p": 2, "the rest": 2}, "shares_within_0.3_eV_of_the_conduction_band_bottom_percent": {"Ga 4p": 43, "Tl 6p": 38, "I 5p": 3, "the rest": 16}, "shares_of_the_highest_filled_state_percent": {"I 5p": 59, "Ga 4s": 26, "Tl 6s": 14, "the rest": 1}, "shares_of_the_lowest_empty_state_percent": {"Tl 6p": 46, "Ga 4p": 37, "I 5p": 1, "the rest": 16}}, "ground_state": {"method": "r²SCAN+rVV10", "program": "our DFT code", "energy_above_hull_meV_per_atom": 108, "magnetic_order": "none"}, "notes_on_the_results": {"notes": ["Part of Tl 6p lies far down, among the s bands, which pull its lower mark down to −12.4 eV, and can pull its centre too, which comes out at −3.82 eV, so neither is given as a value.", "Part of Ga 4p lies far down, among the s bands, which pull its lower mark down to −12.4 eV, and can pull its centre too, which comes out at −3.85 eV, so neither is given as a value.", "The highest energy at which K 3p holds most of the states is −13.70 eV, and the next band begins 0.90 eV above that."]}, "run_times": {"this_property": ["Our DFT code, r²SCAN+rVV10 single point with density of states (8 atoms, 96 k-points, 588-point k-mesh for the density of states): 37 s on 16 vCPUs (Intel Xeon)."]}}